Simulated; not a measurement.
{"formula": "Tl3MoCl7", "space_group": "Cm", "property": "band gap", "method": {"name": "HSE06, without phonons or spin–orbit coupling", "program": "dft", "known_error": "In our one test on a magnet of a 4d or 5d metal HSE06's gap was about 2 eV wider than the measured one, and in 44 magnetic insulators of 3d metals it missed by 0.7 eV on average."}, "notes": ["Whether the gap is direct is judged in the zone of the magnetic cell, which is twice as large as the crystal's primitive cell and folds its bands.", "Spin–orbit coupling, which is left out, may narrow this gap.", "In our tests on 202 insulators with thallium, it took 0.15 eV off the gap in the median, and up to 1.0.", "An atomic sphere holds only a third to three quarters of a 4d or 5d ion's spin.", "The remaining notes are on the crystal's structure and ground state.", "r²SCAN+U+rVV10 can choose the wrong magnetic order, or give one to a crystal that really has none."], "caution": "The crystal's structure or ground state is in some doubt; see the notes after the results.", "structure": {"cell": {"a": 10.818, "b": 9.017, "c": 8.213, "beta": 124.11}, "sites": [["Tl", "2a", 0, 0, 0], ["Tl", "4b", 0.0084, 0.2956, 0.5444], ["Mo", "2a", 0.5014, 0, 0.0356], ["Cl", "2a", 0.3285, 0, 0.1356], ["Cl", "2a", 0.6796, 0, 0.942], ["Cl", "2a", 0.9721, 0, 0.6279], ["Cl", "4b", 0.1388, 0.3069, 0.2635], ["Cl", "4b", 0.3549, 0.184, 0.7873]], "relaxed_in": "r²SCAN+U+rVV10 (U = 2.7 eV on Mo)", "starting_structure": "a calculated one from the Alexandria database"}, "values": {"band_gap_eV": 1.18, "gap_type": "indirect", "least_direct_gap_eV": 1.29, "band_gap_with_spin_orbit_eV": null, "sizes_of_the_largest_moments_within_atomic_spheres_μB": {"Mo": 1.39}}, "ground_state": {"method": "r²SCAN+U+rVV10", "program": "dft", "energy_above_hull_meV_per_atom": 81, "band_gap_eV": 0.67, "band_gap_with_spin_orbit_eV": 0.66, "magnetic_order": "antiferromagnetic"}, "notes_on_the_results": {"notes": ["HSE06 with spin–orbit coupling isn't set up here for magnets. The change that the coupling makes in r²SCAN+U+rVV10 would leave a gap of 1.16 eV, but what it does to this partly filled shell there needn't hold in HSE06.", "The remaining notes are on the crystal's structure and ground state.", "The crystal's relaxation moved far from the starting structure.", "The gap in r²SCAN+U+rVV10 may be too narrow, but a U on Mo or W can also open a gap in a crystal that is really a metal."]}, "run_times": {"this_property": ["HSE06 single point with band energies (22 atoms, 16 k-points, bands at 6 k-points, spin-polarised): 2.5 min on 32 vCPUs (Intel Xeon)."]}}